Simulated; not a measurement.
{"property": "core-level binding energies and their shifts (XPS)", "surface": "amorphous InGaZnO₄ with 6.9 OH per nm²", "species": "What this step leaves on the surface.", "step": "Co-reactant's ligand exchange, on amorphous InGaZnO₄ with 6.9 OH per nm²: first Sn(iPr)(NMe₂)₃ binds at O–H and loses NMe₂ as HNMe₂; and in this step H₂O replaces the grafted group's NMe₂ with OH, releasing HNMe₂", "equation": "O–Sn(iPr)(NMe₂)₂* + H₂O → O–Sn(iPr)(NMe₂)(OH)* + HNMe₂", "notation": "A star marks what is bound to the surface. The atoms before a grafted atom count the surface's hydrogens that its ligands have taken, and it may be bonded to more. iPr is isopropyl and NMe₂ is dimethylamido.", "molecules": ["Sn(iPr)(NMe₂)₃, tris(dimethylamido)(isopropyl)tin", "H₂O, water", "HNMe₂, dimethylamine"], "structure_from": "r²SCAN+rVV10 in our DFT code relaxed it, after a search with a learned potential. In that functional the step's energy is -0.48 eV, where a negative one is downhill. That doesn't show that the step occurs, and the product may have lower forms.", "series": ["Core levels after a step on several surfaces: first Sn(iPr)(NMe₂)₃ binds at X–H and loses NMe₂ as HNMe₂; and in this step H₂O replaces the grafted group's NMe₂ with OH, releasing HNMe₂, changing the surface", "Core levels after a step on amorphous InGaZnO₄ with 6.9 OH per nm²: first a precursor of Sn binds at O–H and loses NMe₂ as HNMe₂; and in this step H₂O replaces the grafted group's NMe₂ with OH, releasing HNMe₂, changing the rest of the precursor"], "slab": "The slab was cut from a glass that the learned potential PET-MAD-S 1.6 quenched from the melt, and that r²SCAN+rVV10 relaxed to zero stress. Its lower part is held, and carries three split water molecules. That potential placed the water, and annealed the slab, and r²SCAN+rVV10 then chose among several forms. Here its cell has 56 O, 12 Zn, 12 In, 12 Ga, 27 H, Sn, 5 C and N in all, on 1.16 nm², which makes 0.86 of the added species per nm². This is one patch of 1.2 nm² of one glass, whose sites differ from each other and from other patches'. The clean face is metastable, as a rearranged form of a slab of 105 atoms lies about 0.4 eV lower in r²SCAN+rVV10.", "definition": "A binding energy is the energy that takes one electron out of that atom's core shell, with the other electrons relaxed and the nuclei held, as in the main line of an X-ray photoelectron spectrum (XPS). It counts from the clean face's vacuum level, with the substrate's own lines held where they are on the clean face, as spectra are aligned in practice. A measured spectrum counts from the sample's Fermi level, and so lies several eV lower, so it's the distances between the lines here, the substrate's included, that compare with one. A shift is this line less the other, so that a positive one is a higher binding energy. Its initial-state part is the change in the depth of the shell's Kohn–Sham level without a hole, and its final-state part is the rest, which is negative where the hole is better screened. Satellites, multiplets and vibrations are left out.", "method": "Plane-wave PAW DFT in VASP 6.6.1, in r²SCAN, HSE06 and PBEsol, all on that one structure, with a cutoff of 450 eV, real-space projectors, Gaussian smearing of 0.05 eV, the Γ point, and the Coulomb kernel cut off across the vacuum. The PAW files are O, Zn, In_d, Ga_d, H, Sn_d, C and N_GW. Each energy is the difference of two self-consistent total energies, with and without the hole (ΔSCF). The hole is spherical and has no spin, and the rest of the core is frozen. The runs have no spin. The electron leaves the slab. Our own classical correction turns the thin slab, with a hole in every cell, into a thick solid with one hole. It treats the hole as a charge in a layered dielectric (after Komsa and Pasquarello, Phys. Rev. Lett. 110, 095505, 2013), whose permittivity is the slab's own answer to a field in r²SCAN. With a hole the bands' fillings are held, with few or no empty bands, so VASP's warnings of too few bands and of their order are expected. The energy is minimised until a step gains under 3 meV, or for at most 16 steps (twice, if those still gain over 30), in PBEsol from the ground state's orbitals, and then in each other functional from the last one's. That aims at the state which grows out of the ground state, though where the hole pulls an empty level down, electrons can drift into it. Charges are Bader's, from critic2, and count the hole's own. They're only a rough guide to a shift, since a hole makes its atom's basin swell, and the border between two atoms of one element moves easily. So a species' gain of Bader electrons overstates what the hole draws from the slab, most of all where its atom is bonded to the surface. A bond here is a distance within about 0.4 Å of the sum of two covalent radii.", "scale": "The calculation gives only differences, so each functional is made to match one measured line of each element, which no shift depends on: Sn 3d5/2 at 484.9 eV from the Fermi level in white tin (as given by the X-Ray Data Booklet), with HSE06 made to match r²SCAN on SnMe4 gas instead; N 1s at 405.52 eV in NH3 gas (as given by Jana and Herbert, 2023); O 1s at 539.9 eV in H2O gas (as given by Ozaki et al., 2016); C 1s at 290.84 eV in CH4 gas (as given by Wang and Chong, 2025); Ga 2p3/2 at 1116.4 eV from the Fermi level in gallium (as given by the X-Ray Data Booklet), with HSE06 made to match r²SCAN on GaMe3 gas instead; In 3d5/2 at 443.9 eV from the Fermi level in indium (as given by the X-Ray Data Booklet), with HSE06 made to match r²SCAN on InMe3 gas instead; Zn 2p3/2 at 1021.8 eV from the Fermi level in zinc (as given by the X-Ray Data Booklet), with HSE06 made to match r²SCAN on ZnMe2 gas instead. ", "known_errors": "Our lab check was on OH, water and small molecules on oxides, half of them on TiO₂. r²SCAN missed 14 measured shifts between two lines of one element in one sample by 0.30 eV on average, or 11% of their mean size (HSE06 by 0.31 eV and PBEsol by 0.29 eV), and by 1.1 at most, and had the right sign in 14 of the 14 of 0.2 eV or more. It missed 4 distances between lines of unlike elements by 0.34 eV on average, or 0.16% (HSE06 by 0.26 eV and PBEsol by 0.53 eV), and by 0.5 at most. That met our own marks. It had no case like this one, with such a species on this sort of substrate, so these values' errors may be larger. The scale of Sn, Ga, In and Zn is set in a metallic crystal, and carries over to other materials less well. On such scales r²SCAN's binding energies of gases were off from measurements by -0.1 to +0.1 eV for Sn, -1.2 to -0.3 eV for Ti, -1.1 to -0.3 eV for Cr, +0.3 to +0.4 eV for Fe and +0.2 to +0.9 eV for Co (at most 0.3%), and no other element was tested. A distance between such a line and another element's has that error too, and shifts between like compounds should be surer. On the molecules by which we chose the PAW files, r²SCAN's shifts differed on average from those of all-electron PySCF, whose whole core relaxes, by 0.03 eV for Sn (1%; 5 molecules; 0.17 eV in the final-state part alone), 0.04 eV for N (1%; 8 molecules; 0.02 eV in the final-state part alone), 0.03 eV for O (2%; 8 molecules; 0.05 eV in the final-state part alone), 0.05 eV for C (1%; 10 molecules; 0.03 eV in the final-state part alone), 0.04 eV for Ga (2%; 4 molecules; 0.29 eV in the final-state part alone), 0.04 eV for In (2%; 3 molecules; 0.08 eV in the final-state part alone) and 0.14 eV for Zn (6%; 3 molecules; 0.29 eV in the final-state part alone). In tests on a few insulators and semiconductors, a line moved by 0.03 eV on average and 0.16 at most with the holes twice as far apart, at the same coverage (21 holes, in PBEsol); by 0.03 eV on average and 0.10 at most with a thicker slab (9 holes, in PBEsol); by 0.01 eV on average and 0.08 at most with a finer k-mesh (15 holes, in PBEsol); by 0.03 eV on average and 0.13 at most with a cutoff of 600 eV and exact projectors (9 holes, in r²SCAN). Between our thin slabs of one compound, the distance of the substrate's own lines from each other varies by up to about 0.4 eV (0.7 in SrTiO₃). No shift of a surface species from a free molecule was checked against measurements, and such a one also has the error of the face's vacuum level. The lines are for this coverage, and include the field of the species in the other cells. In three PBEsol tests outside metals, a quarter of the coverage moved a line by 0.14 to 0.37 eV, or 14 to 27% of the species' change to the vacuum level. A line also depends on its structure: bonds 0.02 Å shorter moved one molecule's Hf 4f by 0.22 eV.", "substrate": {"about": "Its own lines are of a hole on one atom near the clean slab's middle, which is only 5 Å under its outermost atoms, moved by their initial-state shifts to the mean of that element's atoms there.", "binding_energy_eV": {"In 3d5/2": {"r²SCAN": 448.97, "HSE06": 449.05, "PBEsol": 448.82}, "Ga 2p3/2": {"r²SCAN": 1121.72, "HSE06": 1121.84, "PBEsol": 1121.49}, "Zn 2p3/2": {"r²SCAN": 1025.85, "HSE06": 1025.97, "PBEsol": 1025.75}, "O 1s": {"r²SCAN": 534.55, "HSE06": 534.54, "PBEsol": 534.64}}, "standard_deviation_of_those_atoms'_levels_in_r²SCAN_eV": {"In": 0.35, "Ga": 0.36, "Zn": 0.21, "O": 0.43}, "electronic_permittivity_in_the_slab's_middle_in_r²SCAN": 4.0, "change_of_the_vacuum_level_from_the_clean_face's_in_r²SCAN_eV": -0.4}, "lines": [{"line": "Sn 3d5/2", "atom": "Sn1", "which_is": "Sn in C5H14NOSn, bonded to O, C and N, and to 2 O of the surface", "atoms_like_it_with_itself": 1, "bond_lengths_ang": {"O": [2.02], "C": [2.16], "N": [2.23], "surface O": [2.08, 2.09]}, "height_over_the_clean_face's_outermost_heavy_atom_ang": 0.7, "binding_energy_eV": {"r²SCAN": 491.13, "HSE06": 491.27, "PBEsol": 490.9}, "shifts": [{"from": "free Sn(iPr)(NMe2)3's Sn bonded to 3 N and C", "eV": {"r²SCAN": -0.13, "HSE06": -0.07, "PBEsol": -0.22}, "initial-state_part_in_r²SCAN_eV": 0.64, "final-state_part_in_r²SCAN_eV": -0.77}], "in_r²SCAN": {"bader_charge_without_and_with_the_hole_e": [2.13, 2.34], "species'_gain_of_bader_electrons_with_the_hole": 0.32, "correction_for_the_hole's_images_already_included_eV": 3.04}}, {"line": "N 1s", "atom": "N2", "which_is": "N in C5H14NOSn, bonded to 2 C and Sn, and to Ga of the surface", "atoms_like_it_with_itself": 1, "bond_lengths_ang": {"C": [1.48, 1.48], "Sn": [2.23], "surface Ga": [1.98]}, "height_over_the_clean_face's_outermost_heavy_atom_ang": 0.7, "binding_energy_eV": {"r²SCAN": 403.73, "HSE06": 403.85, "PBEsol": 403.84}, "shifts": [{"from": "free Sn(iPr)(NMe2)3's N bonded to 2 C and Sn", "eV": {"r²SCAN": 0.59, "HSE06": 0.66, "PBEsol": 0.54}, "initial-state_part_in_r²SCAN_eV": 1.58, "final-state_part_in_r²SCAN_eV": -0.99}], "in_r²SCAN": {"bader_charge_without_and_with_the_hole_e": [-1.27, -1.2], "species'_gain_of_bader_electrons_with_the_hole": 0.27, "correction_for_the_hole's_images_already_included_eV": 3.04}}, {"line": "O 1s", "atom": "O3", "which_is": "O in C5H14NOSn, bonded to H and Sn", "atoms_like_it_with_itself": 1, "bond_lengths_ang": {"H": [0.97], "Sn": [2.02]}, "hydrogen_bonds": ["donated to O, 2.17 Å from the H"], "height_over_the_clean_face's_outermost_heavy_atom_ang": 0.5, "binding_energy_eV": {"r²SCAN": 535.56, "HSE06": 535.58, "PBEsol": 535.52}, "shifts": [{"from": "the substrate's own line", "eV": {"r²SCAN": 1.02, "HSE06": 1.04, "PBEsol": 0.87}, "initial-state_part_in_r²SCAN_eV": -0.05, "final-state_part_in_r²SCAN_eV": 1.07}, {"from": "free H2O's O bonded to 2 H", "eV": {"r²SCAN": -4.34, "HSE06": -4.32, "PBEsol": -4.38}, "initial-state_part_in_r²SCAN_eV": -0.88, "final-state_part_in_r²SCAN_eV": -3.46}], "in_r²SCAN": {"bader_charge_without_and_with_the_hole_e": [-1.26, -0.88], "species'_gain_of_bader_electrons_with_the_hole": 0.19, "correction_for_the_hole's_images_already_included_eV": 2.99}}, {"line": "C 1s", "atom": "C4", "which_is": "C in C5H14NOSn, bonded to 3 H and N", "atoms_like_it_with_itself": 2, "bond_lengths_ang": {"H": [1.09, 1.09, 1.1], "N": [1.48]}, "height_over_the_clean_face's_outermost_heavy_atom_ang": 1.3, "binding_energy_eV": {"r²SCAN": 290.47, "HSE06": 290.54, "PBEsol": 290.39}, "shifts": [{"from": "free Sn(iPr)(NMe2)3's C bonded to 3 H and N", "eV": {"r²SCAN": -0.36, "HSE06": -0.31, "PBEsol": -0.42}, "initial-state_part_in_r²SCAN_eV": 0.47, "final-state_part_in_r²SCAN_eV": -0.83}], "in_r²SCAN": {"bader_charge_without_and_with_the_hole_e": [0.31, -0.78], "species'_gain_of_bader_electrons_with_the_hole": 0.16, "range_of_the_like_atoms'_initial-state_shifts_from_this_one_eV": [0.0, 0.3], "correction_for_the_hole's_images_already_included_eV": 3.11}}, {"line": "C 1s", "atom": "C5", "which_is": "C in C5H14NOSn, bonded to H, 2 C and Sn", "atoms_like_it_with_itself": 1, "bond_lengths_ang": {"H": [1.09], "C": [1.52, 1.53], "Sn": [2.16]}, "height_over_the_clean_face's_outermost_heavy_atom_ang": 2.7, "binding_energy_eV": {"r²SCAN": 289.5, "HSE06": 289.65, "PBEsol": 289.61}, "shifts": [{"from": "free Sn(iPr)(NMe2)3's C bonded to H, 2 C and Sn", "eV": {"r²SCAN": -0.43, "HSE06": -0.38, "PBEsol": -0.47}, "initial-state_part_in_r²SCAN_eV": 0.35, "final-state_part_in_r²SCAN_eV": -0.78}], "in_r²SCAN": {"bader_charge_without_and_with_the_hole_e": [-0.27, -1.14], "species'_gain_of_bader_electrons_with_the_hole": 0.22, "correction_for_the_hole's_images_already_included_eV": 3.24}}, {"line": "C 1s", "atom": "C6", "which_is": "C in C5H14NOSn, bonded to 3 H and C", "atoms_like_it_with_itself": 2, "bond_lengths_ang": {"H": [1.09, 1.09, 1.1], "C": [1.52]}, "height_over_the_clean_face's_outermost_heavy_atom_ang": 2.6, "binding_energy_eV": {"r²SCAN": 289.93, "HSE06": 290.0, "PBEsol": 289.9}, "shifts": [{"from": "free Sn(iPr)(NMe2)3's C bonded to 3 H and C", "eV": {"r²SCAN": -0.5, "HSE06": -0.45, "PBEsol": -0.54}, "initial-state_part_in_r²SCAN_eV": 0.2, "final-state_part_in_r²SCAN_eV": -0.7}], "in_r²SCAN": {"bader_charge_without_and_with_the_hole_e": [-0.01, -1.08], "species'_gain_of_bader_electrons_with_the_hole": 0.13, "correction_for_the_hole's_images_already_included_eV": 3.3}}, {"line": "O 1s", "atom": "O7", "which_is": "surface O bonded to Zn and Ga, and to Sn of the species", "atoms_like_it_with_itself": 1, "bond_lengths_ang": {"Zn": [1.9], "Ga": [1.94], "species Sn": [2.08]}, "height_over_the_clean_face's_outermost_heavy_atom_ang": -0.5, "binding_energy_eV": {"r²SCAN": 534.74, "HSE06": 534.73, "PBEsol": 534.88}, "shifts": [{"from": "the substrate's own line", "eV": {"r²SCAN": 0.19, "HSE06": 0.19, "PBEsol": 0.23}, "initial-state_part_in_r²SCAN_eV": -0.1, "final-state_part_in_r²SCAN_eV": 0.29}], "in_r²SCAN": {"bader_charge_without_and_with_the_hole_e": [-1.27, -0.79], "correction_for_the_hole's_images_already_included_eV": 2.89}}, {"line": "Ga 2p3/2", "atom": "Ga8", "which_is": "surface Ga bonded to 3 O, and to N of the species", "atoms_like_it_with_itself": 1, "bond_lengths_ang": {"O": [1.82, 1.84, 1.89], "species N": [1.98]}, "height_over_the_clean_face's_outermost_heavy_atom_ang": -1.3, "binding_energy_eV": {"r²SCAN": 1122.15, "HSE06": 1122.28, "PBEsol": 1121.91}, "shifts": [{"from": "the substrate's own line", "eV": {"r²SCAN": 0.43, "HSE06": 0.44, "PBEsol": 0.42}, "initial-state_part_in_r²SCAN_eV": 0.25, "final-state_part_in_r²SCAN_eV": 0.18}], "in_r²SCAN": {"bader_charge_without_and_with_the_hole_e": [1.84, 2.21], "correction_for_the_hole's_images_already_included_eV": 2.84}}, {"line": "O 1s", "atom": "O9", "which_is": "surface O bonded to Ga and In, and to Sn of the species", "atoms_like_it_with_itself": 1, "bond_lengths_ang": {"Ga": [1.94], "In": [2.06], "species Sn": [2.09]}, "height_over_the_clean_face's_outermost_heavy_atom_ang": -0.4, "binding_energy_eV": {"r²SCAN": 534.86, "HSE06": 534.87, "PBEsol": 534.95}, "shifts": [{"from": "the substrate's own line", "eV": {"r²SCAN": 0.31, "HSE06": 0.33, "PBEsol": 0.31}, "initial-state_part_in_r²SCAN_eV": 0.09, "final-state_part_in_r²SCAN_eV": 0.22}], "in_r²SCAN": {"bader_charge_without_and_with_the_hole_e": [-1.28, -0.79], "correction_for_the_hole's_images_already_included_eV": 2.87}}], "agreement_of_the_functionals": {"shifts_whose_sign_they_agree_on": 9, "shifts_whose_sign_they_disagree_on": 0, "other_shifts_within_0.1_eV_of_zero_in_one_or_more": 1, "their_mean_span": "0.09 eV, or 11% of the shifts' mean size"}, "clean_face's_top_atoms'_binding_energies_in_r²SCAN_eV": ["O bonded to H, Ga and In, 2.7 Å deep: 535.99", "O bonded to H, Ga and In, 0.3 Å deep: 537.20", "Ga bonded to 4 O, 2.0 Å deep: 1121.90", "Ga bonded to 4 O, 2.5 Å deep: 1122.23", "O bonded to H and Ga, 0.0 Å deep: 536.09", "O bonded to H and Ga, 0.4 Å deep: 536.46", "O bonded to H and 2 Zn, 1.8 Å deep: 536.45", "O bonded to H, In and Zn, 0.5 Å deep: 535.83", "Ga bonded to 5 O, 1.8 Å deep: 1122.26"], "structure": {"about": "In Å, with z along the outward normal. The atoms with lines are numbered, and the rest of the species and the slab's nearest atoms follow.", "cell_ang": [[10.829, 0.0, 0.0], [0.318, 10.751, 0.0], [0.0, 0.0, 26.0]], "atoms": ["Sn1 0.00 0.00 0.00", "N2 -2.01 0.95 -0.06", "O3 -1.01 -1.73 -0.23", "C4 -3.10 0.13 0.53", "C5 0.87 0.31 1.95", "C6 1.82 1.51 1.89", "O7 0.54 1.57 -1.26", "Ga8 -2.25 1.13 -2.01", "O9 1.55 -0.79 -1.16", "C 1.58 -0.97 2.38", "H 2.04 -0.84 3.36", "H 0.90 -1.82 2.43", "H 2.38 -1.22 1.68", "H 0.04 0.52 2.63", "H 2.61 1.35 1.16", "H 2.29 1.67 2.87", "H 1.31 2.43 1.61", "C -1.97 2.25 0.64", "H -1.92 2.10 1.72", "H -2.86 2.85 0.42", "H -1.09 2.82 0.33", "H -3.17 -0.81 0.01", "H -2.89 -0.07 1.59", "H -4.04 0.67 0.45", "H -0.46 -2.32 -0.75", "O -3.98 0.60 -2.27", "O -1.80 2.83 -2.56", "O -0.95 -0.02 -2.74", "Zn 0.07 3.27 -1.96", "Ga 1.05 0.34 -2.67", "In 2.31 -2.42 -2.17", "O -0.24 -2.94 -2.83", "H -1.16 -5.74 -0.25", "H -4.26 0.82 -3.17", "O -0.46 -5.79 -0.91", "O -4.18 4.38 -1.29", "O 1.80 -0.94 -3.87", "Ga -1.57 -1.69 -3.23", "O 2.10 1.62 -3.58", "H 2.61 2.29 -3.07", "H 1.50 -4.57 -0.66", "H 4.53 -0.98 -1.47", "Zn -0.75 -4.76 -2.56", "O -2.80 0.71 -5.06", "O 4.44 -1.77 -2.00", "H -4.30 5.31 -1.06", "Ga -3.05 4.19 -2.69", "O 2.22 -4.34 -1.26", "O -3.36 -2.16 -3.25"]}, "run_times": ["the ground state of a slab in VASP, in PBEsol and then r²SCAN and then HSE06, with its answer to a field (126 atoms): 1,984 s on 16 vCPUs (Intel Xeon).", "a core hole of a slab in VASP, in PBEsol and then r²SCAN and then HSE06, 9 runs (126 atoms): 975 to 1,459 s each on 16 vCPUs (AMD EPYC, Intel Xeon)."]}